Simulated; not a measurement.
{"material": "amorphous SiO₂/largely crystalline HfO₂ with an oxide layer of 75% Th and 25% Al", "family": "dipole layers between amorphous silica and largely crystalline hafnia", "design": {"dopant": "Th", "codopant": "Al", "share": 25}, "added_cations_1e14_per_cm2": {"Al": 1.81, "Th": 5.44}, "method": "Learned potentials made this structure. NEP89 quenched the two films, and PET-MAD relaxed them, and then, with every mass set to 25 u, melted the middle of the stack at 5000 K, held it at 3200 K for 4.5 ps, cooled it to 1400 K in 9 ps and then to 100 K, and relaxed it. r²SCAN at 500 eV (PAW, Γ point, dipole correction) then relaxed it for up to 12 steps, towards 0.12 eV/Å. Atoms tagged 0 stayed where the potentials put them, and those tagged 2 moved as one body. The undoped stacks' and crystalline oxides' values were calculated beforehand in the DFT code, with the same PAW files. A threshold shift is the vacuum step of a blank, which is the same stack with a layer of HfO₂, less this stack's.", "check_against_measurements": "This method missed its check: for six elements, differences between mean shifts were 0.32 V off, where 0.25 was allowed and predicting no change gives 0.44. That supports a large change's direction, and not its size. The other quantities are unchecked. Measured with Al alone, in other stacks: +40 mV for each 10¹⁴/cm² (Suarez-Segovia et al., IEEE Electron Device Letters), and +0.12 V for 0.56 nm of its oxide (Zheng et al., IEEE Transactions on Electron Devices, 2022). No measured shift was compared for Th.", "limits": "There is no silicon channel, gate metal or fixed charge, and the layer was put at the interface by hand. The potentials have no explicit long-range electrostatics. PET-MAD's energies favour large dipoles more than r²SCAN's do, so it probably exaggerates differences between layers. The slab's free faces can set its gap. The melt's height is fixed by an assumed volume for each oxide, which the added thickness mostly repeats.", "note": "This is one small glass. Its step scatters from glass to glass by 0.6 to 1.2 V, depending on the layer, so only the mean of many is a prediction. A state's shares are as the DFT code divides it among the atoms, and another division would give other shares.", "zero_of_the_shifts": "The blank only adds HfO₂ to HfO₂, which should shift nothing, yet its vacuum step lies 0.26 ± 0.05 V from that of the stack with no layer, for an unknown cause. So the zero of these shifts is unsure by about that much, and those from the blank were mostly more negative than the measured ones. This layer's mean shift is negative from the blank and positive from the stack with no layer, so the calculation doesn't show which way it moves a threshold.", "threshold_shift_of_all_cells_V": {"mean": -0.252, "standard_error": 0.064, "cells": 127, "mean_from_the_stack_with_no_layer": 0.019}, "r2SCAN": {"vacuum_step_hafnia_less_silica_eV": -1.828, "slab_gap_eV": 4.354, "highest_filled_state_shares": {"Si": 0.02, "O": 0.94, "Hf": 0.02, "Th": 0.02, "Al": 0.0}, "lowest_empty_state_shares": {"Si": 0.0, "O": 0.4, "Hf": 0.6, "Th": 0.0, "Al": 0.0}, "threshold_shift_V": -0.314, "largest_force_left_eV_per_angstrom": 0.103, "dopants": {"Al": {"effective_coordination_number": 4.39, "oxygen_bond_angstrom": 1.822, "share_of_its_oxygens_on_Si": 0.38, "share_of_its_oxygens_on_Hf": 0.5}, "Th": {"effective_coordination_number": 5.71, "oxygen_bond_angstrom": 2.341, "share_of_its_oxygens_on_Si": 0.31, "share_of_its_oxygens_on_Hf": 0.62}}, "Si_O_Si_bridges": 42, "oxygens_on_one_Si": 12, "O_O_bonds": 0}, "structure_from_the_learned_potentials": {"cell_angstrom": [10.5, 10.5, 29.0], "elements": "Si Si O O O Si O Si Si O O Si O O Si O O O O O O Si O O Si Si Si Si O O O Si O O O O Si O Si O O O O O Si O O O Si O O Si O Si O O Si O O O Si O Si O O O O O Si O Si O Hf O Hf O O O O O O O O O Hf Hf Hf Hf O O O O O O O Hf Hf Hf O O O O O Hf Hf O O O O Hf O Hf O O O Hf O Hf Hf O Hf O O Hf O O O O Hf Hf Hf O Hf O O O O O Hf O Hf O O O O Th O Th Th O O Th Al Th Al O O O Th O O O O O O O O", "tags": "11010011101110000100101101000010011000100000001101111100010111110011101111111111112121212122211211222122222122221212212212121221212111212111122211111111111111111111111", "positions_angstrom": [[9.535, 5.556, 11.971], [5.625, 7.415, 9.337], [6.332, 1.3, 5.008], [0.007, 10.146, 17.116], [5.314, 8.679, 8.216], [4.929, 1.329, 5.862], [5.272, 2.066, 14.569], [7.763, 2.57, 9.711], [10.321, 10.383, 12.64], [9.841, 3.925, 6.735], [4.293, 8.316, 18.254], [8.977, 2.661, 12.596], [8.534, 1.178, 9.314], [1.359, 10.039, 5.255], [8.41, 9.022, 7.202], [3.289, 8.158, 5.435], [5.456, 6.79, 6.232], [7.454, 10.224, 11.271], [3.045, 9.826, 7.448], [9.927, 9.384, 6.773], [4.334, 6.503, 9.786], [8.284, 3.799, 7.197], [6.177, 2.251, 9.907], [5.561, 3.768, 16.54], [10.483, 0.13, 5.9], [2.301, 8.685, 13.882], [7.74, 1.018, 5.783], [6.879, 6.454, 6.926], [4.402, 2.863, 5.942], [0.426, 1.409, 6.77], [1.356, 3.312, 11.248], [3.821, 6.833, 6.214], [3.861, 0.31, 5.172], [8.201, 6.419, 11.675], [10.137, 5.042, 10.553], [8.003, 7.577, 6.597], [0.567, 2.962, 7.162], [3.082, 6.84, 7.693], [4.867, 1.513, 10.578], [7.867, 2.301, 6.769], [8.279, 9.181, 8.794], [9.19, 0.723, 5.029], [6.716, 6.516, 8.545], [3.444, 5.372, 5.588], [4.472, 10.071, 8.221], [1.948, 3.514, 6.587], [7.712, 2.231, 13.511], [4.299, 0.271, 9.672], [2.856, 9.693, 5.818], [6.18, 7.712, 10.822], [7.832, 5.737, 15.274], [3.297, 5.732, 8.831], [2.496, 7.298, 13.04], [0.839, 4.103, 9.951], [8.104, 3.951, 8.789], [0.556, 2.949, 8.78], [3.469, 4.04, 6.537], [1.514, 8.323, 15.29], [7.447, 10.14, 6.564], [1.314, 9.769, 13.071], [2.955, 5.821, 13.616], [3.789, 2.68, 10.906], [6.69, 6.835, 12.117], [1.743, 5.212, 14.514], [3.98, 4.497, 8.042], [5.157, 0.792, 7.396], [1.936, 5.209, 9.486], [9.936, 10.022, 11.07], [2.778, 3.271, 12.035], [7.414, 4.981, 6.501], [8.554, 10.22, 10.095], [9.239, 9.989, 13.839], [7.56, 6.588, 19.87], [5.998, 7.765, 16.165], [7.692, 1.221, 19.725], [6.341, 7.94, 13.332], [2.427, 0.209, 19.32], [4.321, 6.09, 14.502], [9.563, 0.077, 19.772], [4.543, 0.163, 17.032], [4.271, 2.46, 18.361], [9.446, 2.561, 20.272], [2.429, 9.528, 23.983], [9.382, 7.942, 20.276], [2.427, 2.843, 22.458], [2.503, 3.744, 18.491], [5.926, 8.092, 22.463], [9.379, 8.978, 18.423], [4.177, 6.689, 21.977], [5.89, 2.555, 20.322], [9.428, 9.524, 23.988], [7.677, 9.211, 22.17], [2.426, 1.467, 23.93], [9.314, 5.49, 19.834], [7.41, 5.451, 17.943], [4.179, 0.178, 23.555], [4.2, 2.005, 16.206], [8.967, 0.098, 15.853], [2.427, 6.718, 23.933], [0.677, 9.211, 22.167], [0.68, 6.69, 21.976], [7.481, 7.962, 18.326], [0.677, 3.961, 22.165], [5.927, 2.844, 22.458], [7.678, 0.177, 23.556], [2.425, 4.276, 23.984], [7.676, 6.691, 21.977], [1.124, 5.118, 18.815], [4.176, 1.44, 21.974], [7.678, 5.427, 23.556], [0.68, 1.439, 21.972], [9.428, 2.843, 22.457], [5.973, 5.391, 20.054], [5.929, 4.272, 23.987], [7.938, 10.48, 17.852], [4.177, 5.427, 23.558], [7.679, 1.439, 21.973], [6.065, 9.449, 17.489], [0.678, 5.427, 23.555], [9.428, 6.714, 23.93], [0.68, 1.305, 19.868], [4.178, 3.962, 22.17], [2.454, 7.514, 20.345], [9.428, 8.093, 22.462], [0.779, 2.468, 18.243], [4.18, 9.214, 22.166], [9.427, 1.463, 23.926], [10.336, 4.637, 16.26], [2.428, 8.094, 22.46], [4.255, 1.151, 19.891], [0.678, 0.178, 23.554], [9.003, 7.933, 16.425], [4.314, 6.915, 19.755], [9.42, 4.199, 13.031], [5.927, 9.521, 23.992], [5.952, 7.899, 20.421], [9.428, 4.274, 23.985], [2.452, 2.641, 20.312], [5.847, 3.986, 18.588], [9.529, 1.934, 15.757], [0.598, 6.709, 19.874], [5.928, 1.462, 23.925], [7.678, 3.962, 22.168], [5.925, 6.713, 23.933], [6.147, 5.402, 12.649], [10.318, 6.533, 15.087], [2.743, 3.482, 16.512], [6.406, 4.139, 14.457], [1.057, 2.866, 15.11], [6.945, 10.221, 15.578], [8.437, 2.931, 11.122], [6.549, 0.068, 13.304], [5.103, 7.68, 14.621], [2.347, 9.566, 17.209], [7.492, 6.848, 16.67], [0.684, 7.985, 18.328], [3.278, 4.79, 12.404], [2.488, 2.529, 13.431], [9.446, 3.944, 18.208], [3.862, 9.01, 14.383], [5.09, 0.843, 12.016], [2.36, 0.992, 15.94], [10.339, 6.562, 12.926], [10.214, 1.576, 12.765], [7.506, 2.689, 18.383], [5.909, 0.092, 19.442], [3.948, 5.15, 18.711]]}, "structure_after_r2SCAN": {"cell_angstrom": [10.5, 10.5, 29.0], "elements": "Si Si O O O Si O Si Si O O Si O O Si O O O O O O Si O O Si Si Si Si O O O Si O O O O Si O Si O O O O O Si O O O Si O O Si O Si O O Si O O O Si O Si O O O O O Si O Si O Hf O Hf O O O O O O O O O Hf Hf Hf Hf O O O O O O O Hf Hf Hf O O O O O Hf Hf O O O O Hf O Hf O O O Hf O Hf Hf O Hf O O Hf O O O O Hf Hf Hf O Hf O O O O O Hf O Hf O O O O Th O Th Th O O Th Al Th Al O O O Th O O O O O O O O", "tags": "11010011101110000100101101000010011000100000001101111100010111110011101111111111112121212122211211222122222122221212212212121221212111212111122211111111111111111111111", "positions_angstrom": [[9.596, 5.624, 11.81], [5.625, 7.429, 9.311], [6.332, 1.3, 5.008], [0.211, 10.144, 16.888], [5.314, 8.679, 8.216], [4.929, 1.329, 5.862], [5.453, 2.019, 14.375], [7.782, 2.55, 9.648], [10.48, 10.439, 12.479], [9.841, 3.925, 6.735], [4.445, 8.296, 17.984], [9.089, 2.691, 12.499], [8.576, 1.187, 9.217], [1.359, 10.039, 5.255], [8.41, 9.022, 7.202], [3.289, 8.158, 5.435], [5.456, 6.79, 6.232], [7.534, 10.291, 11.219], [3.045, 9.826, 7.448], [9.927, 9.384, 6.773], [4.354, 6.508, 9.784], [8.284, 3.799, 7.197], [6.196, 2.24, 9.798], [5.73, 3.765, 16.291], [10.483, 0.13, 5.9], [2.443, 8.722, 13.633], [7.74, 1.018, 5.783], [6.879, 6.454, 6.926], [4.402, 2.863, 5.942], [0.426, 1.409, 6.77], [1.371, 3.423, 11.232], [3.821, 6.833, 6.214], [3.861, 0.31, 5.172], [8.278, 6.521, 11.588], [10.092, 5.052, 10.385], [8.003, 7.577, 6.597], [0.567, 2.962, 7.162], [3.082, 6.84, 7.693], [4.869, 1.55, 10.47], [7.867, 2.301, 6.769], [8.279, 9.181, 8.794], [9.19, 0.723, 5.029], [6.716, 6.516, 8.545], [3.444, 5.372, 5.588], [4.472, 10.071, 8.221], [1.948, 3.514, 6.587], [7.88, 2.236, 13.465], [4.286, 0.251, 9.666], [2.856, 9.693, 5.818], [6.208, 7.804, 10.756], [7.979, 5.776, 15.015], [3.315, 5.741, 8.831], [2.678, 7.355, 12.776], [0.843, 4.135, 9.891], [8.104, 3.951, 8.789], [0.556, 2.949, 8.78], [3.469, 4.04, 6.537], [1.62, 8.332, 15.006], [7.447, 10.14, 6.564], [1.499, 9.839, 12.83], [3.083, 5.87, 13.381], [3.77, 2.726, 10.66], [6.759, 6.904, 12.004], [1.859, 5.246, 14.244], [3.98, 4.497, 8.042], [5.157, 0.792, 7.396], [1.931, 5.246, 9.444], [10.028, 10.082, 10.941], [2.868, 3.335, 11.861], [7.414, 4.981, 6.501], [8.612, 10.253, 10.03], [9.478, 10.006, 13.711], [7.761, 6.544, 19.575], [6.138, 7.75, 15.976], [7.91, 1.188, 19.448], [6.44, 7.986, 13.228], [2.617, 0.178, 19.027], [4.401, 6.128, 14.335], [9.796, 0.034, 19.519], [4.712, 0.166, 16.841], [4.466, 2.453, 18.098], [9.651, 2.526, 19.971], [2.641, 9.466, 23.683], [9.597, 7.908, 19.994], [2.639, 2.782, 22.158], [2.713, 3.734, 18.227], [6.139, 8.031, 22.163], [9.585, 8.939, 18.161], [4.389, 6.628, 21.677], [6.087, 2.512, 20.038], [9.641, 9.462, 23.688], [7.889, 9.15, 21.87], [2.639, 1.406, 23.63], [9.519, 5.47, 19.536], [7.606, 5.435, 17.661], [4.391, 0.117, 23.255], [4.356, 1.988, 15.974], [9.142, 0.126, 15.67], [2.64, 6.656, 23.633], [0.89, 9.149, 21.867], [0.892, 6.629, 21.676], [7.673, 7.945, 18.068], [0.889, 3.9, 21.865], [6.14, 2.783, 22.158], [7.891, 0.115, 23.256], [2.637, 4.214, 23.684], [7.888, 6.63, 21.677], [1.324, 5.08, 18.552], [4.388, 1.378, 21.674], [7.89, 5.366, 23.256], [0.892, 1.378, 21.672], [9.64, 2.782, 22.157], [6.186, 5.344, 19.789], [6.141, 4.211, 23.687], [8.144, 10.458, 17.656], [4.389, 5.366, 23.258], [7.891, 1.378, 21.673], [6.249, 9.451, 17.272], [0.89, 5.365, 23.255], [9.64, 6.653, 23.63], [0.894, 1.269, 19.56], [4.39, 3.9, 21.869], [2.654, 7.485, 20.056], [9.64, 8.032, 22.162], [0.99, 2.46, 17.95], [4.393, 9.152, 21.866], [9.64, 1.402, 23.626], [10.525, 4.63, 16.008], [2.641, 8.032, 22.16], [4.451, 1.106, 19.59], [0.891, 0.117, 23.254], [9.156, 7.967, 16.166], [4.507, 6.891, 19.458], [9.482, 4.263, 12.876], [6.139, 9.46, 23.692], [6.151, 7.856, 20.124], [9.64, 4.212, 23.685], [2.661, 2.602, 20.029], [6.048, 3.956, 18.322], [9.706, 1.964, 15.646], [0.805, 6.675, 19.574], [6.141, 1.4, 23.625], [7.89, 3.9, 21.868], [6.137, 6.651, 23.632], [6.201, 5.456, 12.452], [10.45, 6.546, 14.85], [2.944, 3.505, 16.252], [6.533, 4.163, 14.232], [1.232, 2.862, 14.904], [7.113, 10.23, 15.431], [8.454, 2.887, 11.063], [6.567, 0.134, 13.201], [5.205, 7.687, 14.475], [2.525, 9.527, 16.92], [7.653, 6.864, 16.419], [0.874, 7.911, 17.999], [3.428, 4.84, 12.179], [2.708, 2.568, 13.259], [9.64, 3.908, 17.921], [3.976, 9.04, 14.243], [5.11, 0.98, 11.936], [2.535, 0.99, 15.694], [10.506, 6.609, 12.675], [10.36, 1.636, 12.64], [7.704, 2.657, 18.105], [6.116, 0.056, 19.202], [4.156, 5.131, 18.437]]}, "run_times": ["melt and quench of 2 cells with the learned potential PET-MAD, 64 runs (167 atoms): 3,600 to 5,682 s each on 4 vCPUs (AMD EPYC).", "r²SCAN relaxation, 127 runs (167 atoms): 162 to 1,112 s each on 16 vCPUs (AMD EPYC, Intel Xeon).", "HSE06 single point, 4 runs (167 atoms): 688 to 862 s each on 16 vCPUs (AMD EPYC, Intel Xeon)."]}